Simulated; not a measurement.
{"formula": "Y2ON", "space_group": "C2/c", "property": "electric field gradients and quadrupole couplings", "method": {"name": "r²SCAN", "program": "dft", "known_error": "In our tests on 74 crystals, 83 quadrupole couplings of various elements lay typically 10% from the measured ones, and within 25% four times in five, though small ones can be far off."}, "notes": ["The gradients are for atoms at rest. Vzz is the tensor's principal value of largest size. A coupling is the size of eQVzz/h, for the isotope's tabulated quadrupole moment Q (Stone, IAEA, INDC(NDS)-0833, 2021). A site's number counts its element's sites in the structure's order."], "caution": "Some of these results are doubtful; see the notes after them.", "values": {"sites": {"Y1": {"Vzz_1e21_V_per_m2": 1.03, "asymmetry": 0.14}, "Y2": {"Vzz_1e21_V_per_m2": -7.5, "asymmetry": 0.83}, "O1": {"Vzz_1e21_V_per_m2": -0.57, "asymmetry": 0.82, "isotope": "17O", "quadrupole_coupling_size_MHz": 0.353, "highest_NQR_line_MHz": 0.096}, "O2": {"Vzz_1e21_V_per_m2": -0.27, "asymmetry": 0.7, "isotope": "17O", "quadrupole_coupling_size_MHz": 0.167, "highest_NQR_line_MHz": 0.046}, "N1": {"Vzz_1e21_V_per_m2": -0.26, "asymmetry": 0.98, "isotope": "14N", "quadrupole_coupling_size_MHz": 0.13, "highest_NQR_line_MHz": 0.13}, "N2": {"Vzz_1e21_V_per_m2": 0.5, "asymmetry": 0.95, "Vzz_axis": "at 53° to its shortest bond (to Y)", "isotope": "14N", "quadrupole_coupling_size_MHz": 0.245, "highest_NQR_line_MHz": 0.242}}}, "structure": {"cell": {"a": 6.845, "b": 13.691, "c": 5.931, "beta": 125.22}, "sites": [["Y", "8f", 0.2404, 0.0625, 0.2422], ["Y", "8f", 0.2458, 0.1875, 0.7417], ["O", "4e", 0, 0.4366, 0.25], ["O", "4e", 0, 0.6883, 0.25], ["N", "4e", 0, 0.1873, 0.25], ["N", "4e", 0, 0.9378, 0.25]], "relaxed_in": "r²SCAN", "starting_structure": "a calculated one from the Alexandria database"}, "ground_state": {"method": "r²SCAN", "program": "dft", "energy_above_hull_meV_per_atom": 30, "magnetic_order": "none"}, "notes_on_the_results": {"notes": ["At N1, a coarser mesh of k-points changes the gradient by 10%.", "By Löwdin's projections, N1's p orbital along the axis of Vzz holds 1.42 electrons, and the two across it 1.42 each on average; N2's p orbital along the axis of Vzz holds 1.41 electrons, and the two across it 1.42 each on average. These counts move charge from anions to cations, so they compare only between sites with like neighbours, and to about 0.03 electron. In our tests an imbalance of under 0.2 electron followed the gradient poorly.", "At Y1, Y2, O1 and O2, a coarser mesh of k-points may change the gradient by up to a quarter, or by 0.04 × 10²¹ V/m² where it is small.", "Where the asymmetry is near 1, Vzz's sign and axis say little."]}, "run_times": {"this_property": ["r²SCAN single point with electric field gradients, 2 runs (16 atoms): 10 s (384 k-points) and 24 s (960 k-points) on 16 vCPUs (AMD EPYC).", "r²SCAN single point (16 atoms, 384 k-points): 17 s on 16 vCPUs (AMD EPYC).", "Together these used 14 vCPU-minutes."]}}